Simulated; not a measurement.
{"material": "amorphous Ti₀.₇Nb₀.₃O₂.₁₅ on GaAs", "family": "amorphous insulators on silicon, germanium and other cubic channels", "design": {"channel": "GaAs", "host": "Ti", "guest": "Nb", "share": 0.3, "nitrogen": 0}, "what": "one cell of amorphous Ti₀.₇Nb₀.₃O₂.₁₅", "formula": "Nb10Ti23O71", "method": "Quenched from the melt with the learned potential PET-MAD, which also gave the vibrations, and relaxed with its cell in r²SCAN (our DFT code). The gap with vibrations is from one snapshot, so its difference from the gap at rest is noisy. A gap is at Γ. It passes over one filled level for every 20 anions, and up to as many empty ones that are spread over fewer than ten atoms. The optical permittivity is from r²SCAN in VASP.", "check_against_measurements": {"summary": "This method failed its check, against internal photoemission from one group on 12 channels and photoemission from seven groups on silicon. Between channels, a change in the insulator's conduction edge over the channel's valence edge was 0.68 eV off (root mean square), where 0.5 was allowed and predicting no change gives 0.70. A change of insulator was 0.69 eV off for electrons, against 0.64, and 0.87 for holes, against 0.92. Without silica, both were about twice as far off as predicting no change. Against internal photoemission, the conduction edges of insulators other than silica lay 0.5 eV too low on silicon, on average, and 0.5 eV too high on germanium. Barriers for holes were 0.7 eV too high on average, and Al₂O₃'s and HfO₂'s on silicon 0.9 to 2.3 eV too high. Nine of the alloy channels weren't compared, SiGe among them. The channel's gap, which the barrier for electrons subtracts, is unchecked, as are the density, the permittivity and the bonds.", "properties": {}}, "caveats": ["By our own rule, a cell is partly crystallised if its cations' strongest Bragg peak is over half a perfect crystal's. Glassy ones have 0.15 to 0.4 of it, and some lie between.", "The hybrid's gaps of these glasses can miss those of real films by about 2 eV either way. Silica's is 9.9 eV against a measured 8.9 (Afanas'ev and Stesmans, 2000)."], "quench_ps": 14.4, "partly_crystallised": false, "density_g_cm3": 3.14, "optical_permittivity_zz": 3.899, "gap_ev": {"r2scan": 3.483, "hse06": 4.567, "dielectric_dependent_pbe0": 5.394, "dielectric_dependent_pbe0_with_vibrations": 5.13}, "cations": {"Nb": {"anions_around": 5.3, "median_bond_angstrom": 1.939}, "Ti": {"anions_around": 5.13, "median_bond_angstrom": 1.882}}, "largest_force_left_ev_angstrom": 0.051, "structure_from_learned_potential": {"lattice_angstrom": [[11.88, 0.0, 0.0], [0.0, 11.88, 0.0], [0.0, 0.0, 11.88]], "sites_fractional": [["O", 0.6752, 0.0373, 0.5101], ["Nb", 0.4616, 0.7934, 0.517], ["Ti", 0.1311, 0.6115, 0.782], ["O", 0.6696, 0.601, 0.3901], ["Nb", 0.6613, 0.9221, 0.6357], ["O", 0.1232, 0.4615, 0.2145], ["O", 0.281, 0.5467, 0.5202], ["Nb", 0.6382, 0.2451, 0.0064], ["O", 0.7063, 0.1204, 0.9526], ["O", 0.1042, 0.7963, 0.4311], ["Ti", 0.4894, 0.1994, 0.2033], ["O", 0.0794, 0.7496, 0.8304], ["O", 0.7432, 0.71, 0.1996], ["O", 0.7198, 0.3997, 0.3026], ["O", 0.2996, 0.8195, 0.2606], ["Ti", 0.9027, 0.6337, 0.1543], ["O", 0.7349, 0.8362, 0.7556], ["O", 0.5082, 0.5856, 0.2278], ["Ti", 0.2262, 0.8939, 0.3668], ["O", 0.5374, 0.1895, 0.3748], ["O", 0.3895, 0.3813, 0.6114], ["Ti", 0.7095, 0.7433, 0.3723], ["O", 0.1591, 0.697, 0.6494], ["O", 0.2758, 0.5464, 0.7549], ["O", 0.5122, 0.9015, 0.653], ["O", 0.8465, 0.5101, 0.5736], ["O", 0.3325, 0.2197, 0.2235], ["O", 0.4521, 0.6685, 0.6045], ["O", 0.1294, 0.2191, 0.2093], ["O", 0.5307, 0.5224, 0.001], ["Ti", 0.1793, 0.6723, 0.5113], ["Ti", 0.5912, 0.4817, 0.3202], ["Ti", 0.6619, 0.814, 0.1227], ["O", 0.8654, 0.1718, 0.5506], ["O", 0.4881, 0.7397, 0.3711], ["O", 0.8248, 0.1711, 0.3185], ["O", 0.8865, 0.9591, 0.8869], ["Ti", 0.1825, 0.5429, 0.0979], ["O", 0.1132, 0.866, 0.0383], ["Ti", 0.9275, 0.1237, 0.4188], ["O", 0.2443, 0.1693, 0.9882], ["O", 0.3062, 0.4177, 0.067], ["O", 0.9409, 0.8106, 0.2167], ["O", 0.5897, 0.2411, 0.5902], ["O", 0.2642, 0.0404, 0.3814], ["Ti", 0.4811, 0.2828, 0.4908], ["Nb", 0.2253, 0.2715, 0.0868], ["O", 0.7105, 0.0614, 0.7208], ["O", 0.3178, 0.6139, 0.1452], ["Ti", 0.9676, 0.8405, 0.3707], ["Nb", 0.5827, 0.0184, 0.3625], ["O", 0.5117, 0.4196, 0.4319], ["Ti", 0.3915, 0.5306, 0.6648], ["Ti", 0.0287, 0.9224, 0.1516], ["O", 0.6173, 0.344, 0.881], ["Ti", 0.0656, 0.7348, 0.978], ["O", 0.5121, 0.5178, 0.7604], ["O", 0.0596, 0.5812, 0.4713], ["Ti", 0.7813, 0.2875, 0.2248], ["O", 0.9317, 0.0312, 0.1202], ["O", 0.6657, 0.8924, 0.2946], ["O", 0.6721, 0.7437, 0.9803], ["O", 0.1366, 0.355, 0.6184], ["O", 0.0947, 0.9433, 0.2859], ["Ti", 0.2265, 0.1848, 0.3485], ["Nb", 0.7326, 0.1881, 0.6313], ["O", 0.5082, 0.0477, 0.2227], ["O", 0.1557, 0.5956, 0.9467], ["Nb", 0.8571, 0.4689, 0.7277], ["O", 0.0651, 0.6509, 0.1244], ["O", 0.7841, 0.3194, 0.7008], ["Ti", 0.0526, 0.3463, 0.2858], ["Nb", 0.9353, 0.3568, 0.0096], ["O", 0.471, 0.9532, 0.4359], ["Nb", 0.7901, 0.8272, 0.9108], ["Ti", 0.853, 0.0632, 0.9911], ["Ti", 0.9249, 0.5254, 0.4376], ["O", 0.914, 0.3889, 0.8607], ["O", 0.9581, 0.3826, 0.4042], ["O", 0.7642, 0.3357, 0.0605], ["O", 0.8956, 0.515, 0.0627], ["Ti", 0.6066, 0.4947, 0.8695], ["O", 0.3027, 0.8038, 0.4898], ["O", 0.4862, 0.216, 0.0469], ["Ti", 0.44, 0.4899, 0.1174], ["O", 0.3294, 0.2367, 0.4712], ["O", 0.6492, 0.8088, 0.515], ["O", 0.0696, 0.1724, 0.3984], ["O", 0.6553, 0.2063, 0.1739], ["Nb", 0.2429, 0.3837, 0.5253], ["O", 0.1893, 0.3496, 0.3779], ["O", 0.9041, 0.7371, 0.9802], ["O", 0.9229, 0.1979, 0.9766], ["O", 0.5075, 0.8017, 0.1367], ["O", 0.9324, 0.3217, 0.1851], ["O", 0.919, 0.9701, 0.4283], ["O", 0.7466, 0.5457, 0.8058], ["Ti", 0.418, 0.7234, 0.226], ["O", 0.8538, 0.7455, 0.422], ["O", 0.5072, 0.3803, 0.2041], ["O", 0.0009, 0.5423, 0.7427], ["O", 0.7476, 0.9231, 0.0418], ["O", 0.9049, 0.5717, 0.2874], ["O", 0.0955, 0.3629, 0.0224]]}, "structure_after_r2scan": {"lattice_angstrom": [[11.554, 0.055, -0.248], [0.055, 11.623, 0.091], [-0.248, 0.091, 12.473]], "sites_fractional": [["O", 0.6797, 0.032, 0.5213], ["Nb", 0.4552, 0.7912, 0.5157], ["Ti", 0.1231, 0.6343, 0.7765], ["O", 0.6991, 0.5833, 0.3805], ["Nb", 0.6604, 0.9182, 0.6398], ["O", 0.1575, 0.4778, 0.2138], ["O", 0.2625, 0.5533, 0.5301], ["Nb", 0.6327, 0.2454, 0.0173], ["O", 0.6977, 0.1267, 0.9444], ["O", 0.1, 0.7894, 0.4072], ["Ti", 0.4944, 0.1968, 0.2067], ["O", 0.0687, 0.7722, 0.8305], ["O", 0.7419, 0.6733, 0.1512], ["O", 0.7318, 0.3792, 0.3009], ["O", 0.3028, 0.8242, 0.2598], ["Ti", 0.9068, 0.6307, 0.1477], ["O", 0.7375, 0.8257, 0.7492], ["O", 0.5049, 0.5807, 0.2435], ["Ti", 0.2204, 0.8993, 0.3529], ["O", 0.5503, 0.1916, 0.3794], ["O", 0.3956, 0.3937, 0.6156], ["Ti", 0.6907, 0.7438, 0.3982], ["O", 0.1426, 0.7201, 0.6458], ["O", 0.265, 0.5586, 0.7506], ["O", 0.5056, 0.8961, 0.6446], ["O", 0.836, 0.4968, 0.5707], ["O", 0.3432, 0.2407, 0.24], ["O", 0.454, 0.663, 0.6017], ["O", 0.1264, 0.2403, 0.2342], ["O", 0.5428, 0.5727, 0.0224], ["Ti", 0.1576, 0.677, 0.5163], ["Ti", 0.6037, 0.4698, 0.3171], ["Ti", 0.6322, 0.7181, 0.0593], ["O", 0.8699, 0.1685, 0.547], ["O", 0.5055, 0.738, 0.3794], ["O", 0.8497, 0.1561, 0.3153], ["O", 0.8725, 0.9584, 0.8919], ["Ti", 0.1882, 0.5477, 0.0862], ["O", 0.0974, 0.8809, 0.044], ["Ti", 0.9394, 0.1125, 0.4299], ["O", 0.2273, 0.1663, 0.0363], ["O", 0.3211, 0.4203, 0.0669], ["O", 0.9259, 0.8063, 0.2094], ["O", 0.5983, 0.2473, 0.5904], ["O", 0.2716, 0.0427, 0.361], ["Ti", 0.4885, 0.2829, 0.485], ["Nb", 0.2266, 0.2826, 0.1168], ["O", 0.7138, 0.0546, 0.7213], ["O", 0.3269, 0.6259, 0.1337], ["Ti", 0.9556, 0.8338, 0.3589], ["Nb", 0.5881, 0.0176, 0.3719], ["O", 0.5156, 0.4198, 0.4236], ["Ti", 0.3898, 0.5373, 0.677], ["Ti", 0.0052, 0.9266, 0.1474], ["O", 0.6131, 0.3763, 0.9277], ["Ti", 0.067, 0.7467, 0.9721], ["O", 0.4974, 0.5417, 0.7913], ["O", 0.0298, 0.591, 0.4852], ["Ti", 0.8006, 0.2726, 0.224], ["O", 0.8951, 0.0338, 0.1071], ["O", 0.6821, 0.8893, 0.3323], ["O", 0.6862, 0.674, 0.9196], ["O", 0.136, 0.352, 0.624], ["O", 0.0791, 0.9524, 0.2749], ["Ti", 0.2185, 0.1951, 0.3583], ["Nb", 0.7414, 0.1803, 0.631], ["O", 0.5084, 0.0433, 0.2373], ["O", 0.1576, 0.6102, 0.9382], ["Nb", 0.8585, 0.4615, 0.7184], ["O", 0.0691, 0.6544, 0.1111], ["O", 0.8052, 0.2998, 0.7102], ["Ti", 0.0445, 0.4008, 0.2887], ["Nb", 0.9407, 0.3643, 0.0066], ["O", 0.4744, 0.9526, 0.4408], ["Nb", 0.7871, 0.8196, 0.8995], ["Ti", 0.8557, 0.0865, 0.9735], ["Ti", 0.8929, 0.5361, 0.4349], ["O", 0.9158, 0.4062, 0.8681], ["O", 0.9466, 0.3953, 0.4051], ["O", 0.787, 0.3024, 0.0638], ["O", 0.8865, 0.5129, 0.0579], ["Ti", 0.616, 0.5297, 0.8806], ["O", 0.2971, 0.8057, 0.4819], ["O", 0.4807, 0.2061, 0.0582], ["Ti", 0.4494, 0.5003, 0.1181], ["O", 0.3321, 0.2426, 0.4762], ["O", 0.6577, 0.7917, 0.5331], ["O", 0.0892, 0.1506, 0.4309], ["O", 0.6603, 0.199, 0.1746], ["Nb", 0.2392, 0.3861, 0.5348], ["O", 0.1724, 0.3619, 0.393], ["O", 0.9055, 0.7374, 0.9815], ["O", 0.9536, 0.201, 0.96], ["O", 0.5105, 0.7863, 0.1339], ["O", 0.9435, 0.3368, 0.1885], ["O", 0.9211, 0.9571, 0.436], ["O", 0.7327, 0.5263, 0.7744], ["Ti", 0.4209, 0.7242, 0.2273], ["O", 0.8529, 0.7288, 0.4118], ["O", 0.5302, 0.3827, 0.1906], ["O", 0.9945, 0.5559, 0.7384], ["O", 0.6887, 0.8643, 0.0027], ["O", 0.9419, 0.5564, 0.2727], ["O", 0.1034, 0.3864, 0.0351]]}, "run_times": ["r²SCAN and HSE06 on the channel's crystal in our DFT code (8 atoms): 46 s on 16 vCPUs (Intel Xeon).", "melt, quench and vibrations of the glass with PET-MAD, 6 runs (104 atoms): 1,478 to 1,916 s each on 4 vCPUs (AMD EPYC).", "r²SCAN relaxation of the glass in our DFT code, 6 runs (104 atoms): 357 to 1,342 s each on 16 vCPUs (AMD EPYC, Intel Xeon).", "levels of the glass in our DFT code, once with HSE06 and twice with dielectric-dependent PBE0, 6 runs (104 atoms): 288 to 648 s each on 16 vCPUs (AMD EPYC).", "melt and quench of the insulator on the channel with PET-MAD, 10 runs (226 atoms): 824 to 3,261 s each on 16 vCPUs (AMD EPYC).", "r²SCAN relaxation of the stack in our DFT code, 10 runs (226 atoms): 227 to 1,166 s each on 16 vCPUs (AMD EPYC, Intel Xeon)."]}